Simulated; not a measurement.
{"formula": "BiB2O4F", "space_group": "P3_2", "property": "point defect", "of": {"defect": "Si on B's site", "site": ["B", "3a", 0.017, 0.3965, 0.4506]}, "method": {"name": "r²SCAN supercell at one k-point, searched from several starting structures in PBEsol, corrected for its size, and set against HSE06's band edges", "program": "VASP 6.6.1, with our DFT code for the band edges and the permittivity, and pydefect 0.10.1 for the correction", "known_error": "Twenty donors' levels were 0.15 eV from measured ones on average, but the seven deeper than 0.1 eV were 0.4 off and the worst 1.4; formation energies were 0.5 eV off for Schottky and Frenkel pairs, nearly all in halides, and a like calculation of neutral oxygen vacancies was 0.8 eV off."}, "notes": ["The band edges are HSE06's, by our DFT code, 6.0 eV apart. Aligned by the mean electrostatic potential, HSE06's valence-band top lies 0.77 eV below r²SCAN's, and its conduction-band bottom 0.26 eV above r²SCAN's, whose gap is 4.92 eV with the supercell's settings. These values leave out spin–orbit coupling, which narrows the ground state's gap by 0.91 eV. Unless it is said below, a deep level stays put while those edges move, so its depth changes by that edge's shift.", "Only the nearest neighbours are listed, so longer bonds may be left out.", "The remaining notes are on the crystal's structure and ground state.", "With spin–orbit coupling a gap in r²SCAN is usually too narrow, so it needn't be nearer the real one than the gap without."], "caution": "Some of these results are doubtful; see the notes after them.", "structure": {"cell": {"a": 6.722, "c": 6.47}, "sites": [["Bi", "3a", 0.0393, 0.4331, 0], ["B", "3a", 0.017, 0.3965, 0.4506], ["B", "3a", 0.0237, 0.9035, 0.0018], ["O", "3a", 0.0375, 0.0946, 0.886], ["O", "3a", 0.149, 0.5914, 0.3149], ["O", "3a", 0.1529, 0.3528, 0.6007], ["O", "3a", 0.3108, 0.1089, 0.6404], ["F", "3a", 0.5763, 0.1445, 0.9025]], "relaxed_in": "r²SCAN", "starting_structure": "a measured one from the Crystallography Open Database"}, "values": {"stable_charges": null, "transition_levels": null, "formation_energy_with_fermi_level_at_valence_band_top_eV": null, "formation_energy_with_fermi_level_in_mid_gap_eV": null}, "ground_state": {"method": "r²SCAN", "program": "our DFT code", "energy_above_hull_meV_per_atom": 0, "magnetic_order": "none"}, "notes_on_the_results": {"notes": ["Charges from +1 to −3 were calculated, in a supercell of 72 atoms whose images lie 9.3 Å apart. There, at one mean-value k-point, away from Γ, VASP relaxed 20 defect structures with PBEsol, and then, with r²SCAN, the best at each charge that the defect held. A relaxation stops, often at its first step in the second functional, once it is predicted to gain under 4 meV more in the first or 8 meV in the second, and that gain is counted. One that runs out of steps may have up to 50 meV left. The size correction (after Kumagai and Oba) uses a static permittivity of 12.3 to 14.9 by axis. Of two sites it is on the one that is lowest at a charge of +1, by 0.26 eV in PBEsol. Its other charges were started only there, and on another site its levels may differ.", "The defect's levels aren't settled, since at a charge of −3 the whole cell rearranged. Started from the same rearrangement, the perfect supercell gains nothing that matters in PBEsol, so the rearrangement is the defect's own, and reaches too far for this cell.", "The study goes on without counting those runs of the defect, so none of the numbers below is settled. As the Fermi level rises through the gap, the defect's charge goes from +1 to 0, then −1, then −2, then −3. (+1/0) lies 4.81 eV above the valence-band top and 1.14 eV below the conduction-band bottom. (0/−1) lies 4.97 eV above the valence-band top and 0.99 eV below the conduction-band bottom. (−1/−2) lies 5.22 eV above the valence-band top and 0.73 eV below the conduction-band bottom. (−2/−3) lies 5.79 eV above the valence-band top and 0.16 eV below the conduction-band bottom. A missing state could only deepen the donor level.", "At a charge of +1, it has 3 O at 1.58 to 1.61 Å and 1 F at 1.60 Å, where B had 1 F at 1.44 Å and 3 O at 1.46 Å. At a charge of 0, with one unpaired electron and 74% of the atoms' spin on one Bi, it has 3 O at 1.57 to 1.62 Å and 1 F at 1.61 Å, where B had 1 F at 1.44 Å and 3 O at 1.46 Å. At a charge of −1, it has 3 O at 1.67 to 1.77 Å and 1 F at 1.69 Å, where B had 1 F at 1.44 Å and 3 O at 1.46 Å, and lies 0.4 Å off the site, and one F atom has moved 0.8 Å off its site. At a charge of −2, with one unpaired electron and 76% of the atoms' spin on one Bi, it has 3 O at 1.65 to 1.71 Å and 1 F at 1.70 Å, where B had 1 F at 1.44 Å and 3 O at 1.46 Å, and lies 0.4 Å off the site, and one F atom has moved 0.7 Å away from the defect's site. At a charge of −3, it has 3 O at 1.64 to 1.76 Å, where B had 1 F at 1.44 Å and 3 O at 1.46 Å (of which 1 F is now 2.91 Å away), and lies 0.7 Å off the site, and one O atom has moved 1.1 Å off its site.", "Formation energy, not settled: 0.72 eV with the Fermi level in mid-gap (−2.25 eV at the valence-band top and 0.68 eV at the conduction-band bottom), under the conditions of growth that favour the defect most, with chemical potentials, counted from the elements at 0 K, of −4.16 eV for Si and −2.84 eV for B, in equilibrium with elemental Bi, solid BiF₃ from the Materials Project and solid SiO₂ from the Materials Project. Where the energy is below zero, the defect would form until it had moved the Fermi level.", "At a charge of 0 the defect can capture a hole from the valence-band top, which frees 4.81 eV. Its luminescence isn't settled, since its levels aren't, so these numbers are only for information. The atoms then move, by 4.6 amu^½ Å in mass-weighted distance, and give 1.20 eV to phonons, so the emission peaks at 3.61 eV. Of that relaxation, 0.36 eV is the correction for the cell's size, mostly for the ions' polarisation beyond it. The motion and its forces are only those within the cell. By the forces that set off that motion, the phonons' mean energy is 58 meV, and so the Huang–Rhys factor is 21. That makes the band 0.62 eV wide at half its height in the cold, and 0.69 eV at 300 K. The two states' parabolas cross 2.7 eV up, which is the classical barrier to capture without light. Any error in HSE06's gap passes into these energies.", "At a charge of −3 at least one starting structure didn't settle, or rearranged the whole cell, and is left out. That near the conduction-band bottom, and at so high a charge, (−2/−3) may not lie in the gap at all, given the error of the correction for the cell's size.", "These further numbers aren't settled. Another state at a charge of −3 isn't counted, since the whole cell rearranged. If it is counted, then by r²SCAN's own states, at +1, 0, −1, −2 and −3, (0/−3) lies 1.11 eV below the conduction-band bottom.", "The remaining notes are on the crystal's structure and ground state.", "Without spin–orbit coupling, a wide gap in r²SCAN of an oxide of Bi is typically within about 10% of the measured edge of absorption."]}, "run_times": {"this_property": ["Our DFT code, r²SCAN single point (24 atoms, 4×4×4 k-mesh): 18 s on 4 vCPUs (AMD EPYC).", "Our DFT code, HSE06 single point with band energies (24 atoms, 3×3×3 k-mesh, bands at 4 k-points): 93 s on 16 vCPUs (AMD EPYC).", "Our DFT code, r²SCAN single point with band energies (24 atoms, 96 k-points, bands at 4 k-points): 23 s on 4 vCPUs (AMD EPYC).", "Our DFT code, r²SCAN DFPT Γ-point phonons, permittivity and Born charges with their ground state (24 atoms, 4×4×4 k-mesh, further k-points of its own for the field's response): 48 s on 16 vCPUs (AMD EPYC).", "pydefect, finite-size charge corrections, 24 runs: 2 to 4 s each on 4 vCPUs, summing to 55 s.", "Its runs, timed or not, include those on the perfect crystal, and any on an element, but not those behind its hull of competing phases."]}}